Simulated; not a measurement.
{"formula": "AgAuSe2", "space_group": "P2_1/c", "property": "band gap", "method": {"name": "HSE06, without phonons or spin–orbit coupling, but for the values that name the coupling", "program": "dft", "known_error": "In our tests HSE06 closed several narrow gaps, of up to 0.3 eV, and an optical one of 0.75 eV. A zero can also be false where the real crystal has a lower symmetry."}, "notes": ["The calculation keeps the crystal's symmetry, so it could miss a gap that needs orbitals or charges to order, or atoms to pair.", "The remaining notes are on the crystal's structure and ground state.", "r²SCAN puts Cu's and Ag's filled d levels too high, so such a compound's gap is typically 0.6 to 1.1 eV too narrow, and can close."], "caution": "The crystal's structure or ground state is in some doubt; see the notes after the results.", "structure": {"cell": {"a": 6.399, "b": 4.638, "c": 6.557, "beta": 109.59}, "sites": [["Ag", "2a", 0, 0, 0], ["Au", "2d", 0.5, 0, 0.5], ["Se", "4e", 0.2703, 0.135, 0.738]], "relaxed_in": "r²SCAN", "starting_structure": "a calculated one, made by putting other elements into a structure from the Materials Project or the Crystallography Open Database and relaxing it with the learned potential PET-OMat"}, "values": {"band_gap_eV": 0.0, "band_gap_with_spin_orbit_eV": 0.0}, "ground_state": {"method": "r²SCAN", "program": "dft", "energy_above_hull_meV_per_atom": 19, "band_gap_eV": 0.0, "band_gap_with_spin_orbit_eV": 0.0, "magnetic_order": "none"}, "notes_on_the_results": {"notes": ["The valence and conduction bands overlap, by at least 0.10 eV.", "When HSE06 is made self-consistent with spin–orbit coupling, any gap is still under 0.05 eV.", "The remaining notes are on the crystal's structure and ground state.", "The crystal lies 19 meV per atom above another structure of this formula, one from Alexandria in space group C2/m."]}, "run_times": {"this_property": ["HSE06 single point with band energies (8 atoms, 72 k-points, bands at 9 k-points): 27 s on 16 vCPUs (AMD EPYC).", "HSE06 single point (8 atoms, 72 k-points): 32 s on 16 vCPUs (AMD EPYC).", "HSE06+SOC single point with band energies (8 atoms, 72 k-points, bands at 3 k-points): 3.8 min on 32 vCPUs (AMD EPYC).", "Together these used 2.3 vCPU-hours."]}}